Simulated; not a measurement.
{"formula": "Al10Si2O19", "space_group": "Pm", "property": "surface energy and band edges", "of": {"face": "(0 0 1)", "terminations": ["O, with Al at 0.96 Å beneath it as cut", "O, with Si at 0.71 Å beneath it as cut"]}, "method": {"name": "r²SCAN on a slab", "program": "dft"}, "notes": ["The cut parts a slightly buckled plane of atoms, and a face that ends in the whole plane can have very different values.", "The cut breaks 4.6 Al–O (1.87 Å) bonds per nm², for the two new faces together.", "The slab's two sides differ, so its energy and stress are their means, and any pair of numbers is in the order of the terminations.", "The slab is bare and stoichiometric. A learned potential (PET-OMat) chose its cut.", "The remaining notes are on the crystal's structure and ground state.", "The gap in r²SCAN is typically 20 to 30% too narrow, by our tests."], "caution": "Some of these results are doubtful; see the notes after them.", "structure": {"cell": {"a": 7.446, "b": 2.896, "c": 16.071, "beta": 90.77}, "sites": [["Al", "1a", 0, 0, 0], ["Al", "1a", 0.0021, 0, 0.4744], ["Al", "1a", 0.0975, 0, 0.2963], ["Al", "1a", 0.1961, 0, 0.7312], ["Al", "1a", 0.5888, 0, 0.0204], ["Al", "1a", 0.6997, 0, 0.3159], ["Al", "1b", 0.3169, 0.5, 0.8974], ["Al", "1b", 0.3697, 0.5, 0.4115], ["Al", "1b", 0.8456, 0.5, 0.1585], ["Al", "1b", 0.8623, 0.5, 0.6374], ["Si", "1a", 0.4932, 0, 0.5828], ["Si", "1a", 0.693, 0, 0.8464], ["O", "1a", 0.1811, 0, 0.9324], ["O", "1a", 0.2323, 0, 0.4566], ["O", "1a", 0.347, 0, 0.6514], ["O", "1a", 0.4783, 0, 0.858], ["O", "1a", 0.5186, 0, 0.3842], ["O", "1a", 0.6947, 0, 0.6243], ["O", "1a", 0.7127, 0, 0.1102], ["O", "1a", 0.78, 0, 0.9413], ["O", "1a", 0.9135, 0, 0.3719], ["O", "1a", 0.986, 0, 0.6801], ["O", "1a", 0.9796, 0, 0.2033], ["O", "1b", 0.213, 0.5, 0.7909], ["O", "1b", 0.2241, 0.5, 0.3146], ["O", "1b", 0.469, 0.5, 0.9965], ["O", "1b", 0.4888, 0.5, 0.5296], ["O", "1b", 0.6991, 0.5, 0.2562], ["O", "1b", 0.7496, 0.5, 0.8023], ["O", "1b", 0.9376, 0.5, 0.5295], ["O", "1b", 0.9916, 0.5, 0.0575]], "relaxed_in": "r²SCAN", "starting_structure": "a calculated one from the Materials Project", "slab": {"atoms": 62, "thickness_A": 32.1, "surface_cell": {"a": 2.9, "b": 7.45, "gamma": 90.0}}}, "values": {"mean_surface_energy_J_per_m2": null, "ionisation_energy_eV": null, "electron_affinity_eV": null}, "ground_state": {"method": "r²SCAN", "program": "dft", "energy_above_hull_meV_per_atom": 75, "magnetic_order": "none"}, "notes_on_the_results": {"notes": ["As cut, the slab has an electric field inside, from a polar cut or from charge that passes between its sides, and it wasn't relaxed. Another termination of this face needn't have one. Such a field tilts a slab's levels, and makes its energy depend on its thickness. So its figures are unreliable, and none is given as a value.", "The remaining notes are on the crystal's structure and ground state.", "Learned potentials relaxed some other structures of this formula and put them higher, and DFT didn't calculate them, so one may still be lower."], "on_the_method": {"known_error": "None applies, since it gives no value."}}, "run_times": {"this_property": ["The learned potential PET-OMat, first guess at the structure, which DFT may not use (31 atoms): 21 s on 4 vCPUs (Intel Xeon).", "The learned potential PET-OMat, screening and relaxations of candidate slabs, 2 runs: 8.5 min (at most 200 atoms, 1 face) and 21 min (at most 128 atoms, 13 faces) on 16 vCPUs (AMD EPYC).", "r²SCAN single point, 2 runs (62 atoms, cell with vacuum): 20 s (21 k-points) and 85 s (152 k-points) on 16 vCPUs (AMD EPYC).", "r²SCAN single point (31 atoms, 42 k-points): 25 s on 4 vCPUs (AMD EPYC).", "r²SCAN single point (31 atoms, 760 k-points): 99 s on 16 vCPUs (Intel Xeon).", "r²SCAN single point with band energies (31 atoms, 24 k-points, bands at 1 k-point): 17 s on 4 vCPUs (AMD EPYC).", "HSE06 single point with band energies (31 atoms, 24 k-points, bands at 1 k-point): 34 s on 16 vCPUs (AMD EPYC).", "Together these used 9.1 vCPU-hours."]}}